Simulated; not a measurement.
{"material": "amorphous B₅₈Al₄₂ oxide", "nominal_atomic_percent": {"Al": 16.8, "B": 23.2, "O": 60.0}, "how_its_cells_were_made": "The learned potential PET-MAD-S 1.6 cooled 6 melts of about 100 atoms (starting temperature 3300 to 3700 K) at 92 to 100 K/ps, with its pressure corrected to DFT's, to 45% of their starting temperature, and then to 300 K in a few ps. VASP, in r²SCAN+rVV10 without spin, then relaxed each glass's atoms and volume at 0 K. Springs kept the hot anions from pairing. So fast a quench leaves more disorder than a real glass has, and the composition may really crystallise or unmix.", "caution": "Some of these results are doubtful; see the notes after them.", "cell": "Number 4 of 6. One cell's values scatter about the glass's.", "atoms_in_the_cell": {"Al": 16, "B": 24, "O": 60}, "structure": {"method": "A learned potential's quench, last relaxed in r²SCAN+rVV10 by our DFT code.", "cubic_cell_side_angstrom": 10.469, "positions_angstrom": {"Al": [[1.44, 0.14, 0.9], [10.06, 5.03, 1.51], [8.77, 8.98, 3.84], [0.92, 5.55, 9.16], [8.53, 6.37, 7.62], [2.9, 2.59, 2.87], [5.23, 0.03, 2.6], [0.64, 4.25, 4.37], [5.59, 3.93, 5.58], [4.17, 9.27, 9.79], [1.58, 0.71, 6.1], [5.99, 9.03, 5.23], [4.76, 4.27, 0.52], [5.57, 7.21, 3.0], [10.24, 7.88, 0.03], [1.92, 8.21, 7.99]], "B": [[4.49, 7.76, 7.42], [2.36, 3.12, 8.57], [7.78, 8.03, 1.39], [7.37, 0.62, 4.08], [5.43, 5.49, 7.95], [9.48, 1.1, 7.04], [3.17, 0.84, 9.37], [3.29, 6.64, 10.1], [7.22, 0.49, 6.59], [0.48, 6.94, 3.37], [3.89, 2.33, 6.86], [7.09, 8.99, 8.39], [0.56, 2.19, 1.14], [6.44, 2.24, 10.22], [6.19, 10.31, 10.4], [4.21, 4.83, 3.16], [0.15, 9.79, 8.14], [0.76, 6.23, 6.61], [2.65, 0.04, 3.52], [1.65, 8.57, 2.22], [7.54, 6.89, 5.08], [7.15, 5.68, 1.5], [8.31, 3.58, 4.51], [7.13, 4.31, 9.14]], "O": [[7.88, 8.93, 2.36], [0.38, 5.57, 3.07], [6.61, 0.96, 3.06], [2.45, 9.71, 2.35], [4.25, 6.14, 2.84], [8.66, 0.23, 4.16], [9.56, 0.12, 8.06], [5.06, 8.08, 6.26], [0.77, 8.82, 1.19], [8.44, 5.47, 1.76], [4.71, 6.64, 8.17], [6.87, 10.0, 7.46], [7.65, 8.34, 5.11], [10.45, 1.07, 0.64], [8.58, 7.97, 0.32], [6.64, 6.46, 4.17], [0.68, 5.23, 5.75], [2.55, 10.21, 10.08], [4.4, 0.49, 9.02], [5.28, 8.94, 3.56], [7.81, 7.91, 8.13], [3.74, 0.91, 3.28], [5.21, 10.06, 0.89], [5.15, 2.48, 6.41], [6.92, 0.93, 10.25], [9.96, 7.72, 3.8], [3.85, 7.76, 0.16], [5.86, 5.17, 6.74], [8.11, 5.09, 8.69], [6.21, 4.79, 1.33], [5.78, 4.76, 9.09], [6.7, 7.09, 1.53], [0.07, 1.55, 6.39], [3.11, 1.29, 6.52], [1.61, 7.26, 6.57], [3.84, 3.88, 2.14], [10.36, 6.19, 7.8], [3.64, 8.67, 8.06], [5.21, 2.59, 0.18], [2.16, 6.84, 9.2], [8.3, 6.18, 5.91], [7.37, 3.09, 9.68], [6.28, 9.15, 9.56], [2.35, 1.91, 9.26], [0.13, 6.13, 0.19], [1.25, 9.84, 7.32], [0.13, 3.44, 1.26], [4.44, 4.27, 4.35], [1.82, 3.09, 4.07], [1.88, 1.8, 1.62], [8.18, 1.43, 6.69], [6.58, 0.3, 5.33], [3.51, 5.35, 10.41], [9.51, 3.53, 4.17], [3.33, 3.36, 7.64], [0.3, 8.7, 9.0], [1.36, 3.97, 8.85], [7.09, 3.48, 4.76], [1.81, 10.44, 4.51], [1.69, 7.52, 3.02]]}}, "density": {"method": "The volume that VASP's r²SCAN+rVV10 gave after the learned potential's quench.", "known_error": "It was 4% from the measured density (root mean square) in 45 oxide glasses and dense films.", "g_per_cm3": 2.39}, "thermal_conductivity": {"method": "Calculated by the harmonic theory of Allen and Feldman, in r²SCAN+rVV10 without spin, by our plane-wave PAW DFT code. That relaxed the cell's atoms again at its volume, to 0.003 eV/Å, and found its force constants by perturbation theory, at 500 eV and Γ. They were interpolated to 4×4×4 wavevectors, with the long-ranged forces of the Born charges. A mode's diffusivity sums its couplings to the others by the heat flux, and we gave that sum's delta function a Gaussian's standard deviation of 1.8 meV, which is four spacings of the lower half of the modes. The modes have Bose–Einstein statistics, and the structure is frozen at every temperature. Anharmonicity, the long free paths of sound waves, any electrons' heat and a film's interfaces are left out.", "known_error": "It usually reads low, and it failed its check on films. For about 55 bulk oxide glasses at room temperature, it gave a median 0.8 of the measured value, and 0.65 to 1.1 for eight in ten. About a quarter of those were measured as diffusivities, which we multiplied by our own heat capacities. For 19 oxide and nitride films the median was 0.8 too, but that range was 0.5 to 1.6, and it predicted the changes between one laboratory's films no better than assuming none. In–Zn and In–Ga–Zn oxides read 0.45 to 0.75, and no oxide of Hf or Zr could be checked. Other temperatures are nearly unchecked, and the cold values can be much lower still, as Si₃N₄'s was at 100 K.", "at_300_k_w_per_m_k": 0.802, "along_x_y_and_z_at_300_k_w_per_m_k": [0.719, 0.941, 0.746], "by_temperature_w_per_m_k": {"100 K": 0.387, "150 K": 0.543, "200 K": 0.656, "250 K": 0.739, "300 K": 0.802, "400 K": 0.89, "500 K": 0.946, "600 K": 0.985}}, "dielectric_response": {"method": "Perturbation theory in r²SCAN+rVV10 by our DFT code, on a shifted 2×2×2 mesh, with the ions' part from the harmonic modes at Γ. One soft mode can dominate that part in a cell.", "known_error": "These weren't themselves checked against measurements. In 356 oxide cells both constants were a median 2% above those of a method in VASP, whose static constant erred by about 25% against measured oxides. That one was 1.6 to 1.8 times too high for five of nine films with much La or Zr, and only 0.4 to 0.6 of the four highest measured constants, those of Nb₂O₅, SrTa₂O₆, LaLuO₃ and a bismuth borate.", "electronic_dielectric_constant": 2.43, "static_dielectric_constant": 5.32, "mean_born_charges_e": {"Al": 2.8, "B": 2.16, "O": -1.61}}, "notes_on_the_results": {"caution": ["In this cell, as last relaxed in r²SCAN+rVV10 by our DFT code, boron has only two neighbours within 2 Å at 1 of 24 sites. The learned potential's fast quench often leaves such atoms, which a real glass needn't have. In r²SCAN+rVV10, cells with them typically have a harmonic mode at 1,800 to 2,100 cm⁻¹, which cells without them lack."]}, "run_times": ["r²SCAN+rVV10 relaxation, perturbation theory with a field and Allen–Feldman sums in our DFT code (100 atoms): 337 s on 16 vCPUs (AMD EPYC)."]}